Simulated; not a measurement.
{"formula": "HfZrCoCu", "space_group": "Amm2", "property": "magnetic ordering temperature, exchange couplings and magnons", "method": {"name": "r²SCAN linear response, with a classical Monte Carlo", "program": "The DFT code and UppASD 6.0.2"}, "notes": ["The spins are turned slightly, with all the electrons free to relax, and the energy is mapped on E = −Σ J e·e over pairs of unit vectors, so a positive J favours parallel spins.", "The Curie–Weiss temperature is much rougher than an ordering temperature, and can have the wrong sign where couplings compete.", "A coupling's neighbours are the number of such pairs that an atom of its first site has, on average.", "The values leave out spin–orbit coupling.", "The remaining notes are on the crystal's structure and ground state.", "r²SCAN puts the magnetic metals Cr, Fe and Co too low in energy beside many of their compounds, so one that has been made can seem unstable, most of all where that element is among its competing phases.", "r²SCAN can give a metal moments that are too large, or that the real one lacks, and can choose the wrong order."], "caution": "Some of these results are doubtful; see the notes after them.", "values": {"neel_temperature_K": 195, "mean_field_temperature_K": 313, "curie_weiss_temperature_K": 153, "model_keeps_the_order": true, "magnon_bandwidth_meV": 239, "fastest_magnon_speed_km_per_s": 52, "mean_spins_by_hirshfeld_partitioning_μB": {"Co": 0.99}, "chief_couplings": [{"pair": "Co–Co", "distance_Å": 3.22, "neighbours": 2, "spins": "parallel", "J_meV": 23.4}, {"pair": "Co–Co", "distance_Å": 4.16, "neighbours": 2, "spins": "opposed", "J_meV": -2.0}, {"pair": "Co–Co", "distance_Å": 5.23, "neighbours": 4, "spins": "opposed", "J_meV": -2.8}, {"pair": "Co–Co", "distance_Å": 5.26, "neighbours": 4, "spins": "opposed", "J_meV": -1.7}, {"pair": "Co–Co", "distance_Å": 6.45, "neighbours": 2, "spins": "parallel", "J_meV": 7.3}, {"pair": "Co–Co", "distance_Å": 6.68, "neighbours": 8, "spins": "parallel", "J_meV": -0.35}]}, "structure": {"cell": {"a": 4.16, "b": 3.224, "c": 9.947}, "sites": [["Hf", "2a", 0, 0, 0], ["Zr", "2b", 0.5, 0, 0.2829], ["Co", "2b", 0.5, 0, 0.5564], ["Cu", "2a", 0, 0, 0.7199]], "relaxed_in": "r²SCAN", "starting_structure": "a calculated one from the Alexandria database"}, "ground_state": {"method": "r²SCAN", "program": "dft", "energy_above_hull_meV_per_atom": 79, "magnetic_order": "antiferromagnetic"}, "notes_on_the_results": {"notes": ["In this calculation it is a metal. The spins of Co are given the atoms' own moments, by Hirshfeld's partitioning, since the DFT code's figure for the moment that turns with each is much smaller, or of the other sign. The magnons depend on that choice, and are rough.", "All of one atom's couplings add up to: Co +80.9 meV. In such a sum each counts as positive where it favours this order. The model fades them out between 12 and 24 Å, and each sum is of the faded ones, though the chief couplings are given whole. In the model, parallel spins lie 21 meV per spin above this order, with the structure held.", "In the model this order is stable against every small turn, so no spiral, canting or other order lies lower.", "Moments this small change their size as they turn, which the model leaves out, so the temperatures may be wrong by a factor of two or more.", "The magnons are from linear spin-wave theory without anisotropy. The long waves' speed in the slowest direction couldn't be settled. The higher magnons would be broadened by the electrons' spin flips. The model holds these small moments at a fixed size, so its magnons may be far off.", "The response is on a k-mesh of 648 points, with a smearing of 0.1 eV.", "A metal's distant couplings converge slowly. In our test on 142 metals of up to 16 atoms, by the force theorem, a k-mesh 1.5 times as fine, with the couplings faded out by 36 Å, changed the mean-field temperature by a median 1%. It changed those stiffnesses and magnon speeds that we would give as values by a median 3%, and one in ten by over 14%, and it reversed the order's stability against small turns in 9 of the metals."]}, "run_times": {"this_property": ["r²SCAN single point (8 atoms, 135 k-points, spin-polarised, light settings): 20 s on 4 vCPUs (AMD EPYC).", "r²SCAN single point with exchange couplings (8 atoms, 648 k-points, spin-polarised): 6.0 min on 16 vCPUs (Intel Xeon).", "UppASD, classical Heisenberg Monte Carlo temperature scan with the model's ground state and spin waves (2 spins and 868 couplings per cell, supercells of some thousands of spins): 6.4 min on 2 vCPUs (AMD EPYC).", "Together these used 1.8 vCPU-hours."]}}